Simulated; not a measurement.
{"formula": "Mg2Fe12P7", "space_group": "Pm", "property": "orbital make-up of the electronic states", "method": {"name": "r²SCAN, with Löwdin's projections of the states", "program": "our DFT code", "known_error": "In our tests on 61 crystals, our DFT code and VASP agreed within 0.05 eV on a centre and 1 point on a share nine times in ten, but another choice of orbitals often changes a share by 10 to 60% of itself, and typically moves a centre by 0.1 eV, or by 0.3 for an early metal's d and 0.7 for a metal's p."}, "notes": ["Our DFT code projects the states on free atoms' orbitals, made orthogonal by Löwdin's method, and our own script averages over energy, so counts and shares are approximate.", "A shell's centre is the mean energy of the middle 80% of its filled states, over all its element's atoms, and its marks are the means around their 10% and 90% points. Its count includes its share of the bonds, so a formally empty shell has one too.", "Energies are from the Fermi level, and states are counted down to −12 eV, or −17 for P 3p. A shell may have gaps between its marks, so its centre is a mean and needn't be a level. Weight in a distant band can pull a mark far out, and the centre too.", "Densities of states are of both spins, and are converged to about 5%, except beside narrow peaks and in dips. Those at the Fermi level are averaged over about 0.1 eV, so beside a steep edge they take in its tail.", "The rest of the states lies in shells that aren't named, such as most elements' outer s, or in no orbital, as between the atoms. Most metals' empty p shells aren't projected on, so their neighbours' counts and shares take in part of that weight.", "The remaining notes are on the crystal's structure and ground state.", "r²SCAN puts the magnetic metals Cr, Fe and Co too low in energy beside many of their compounds, so one that has been made can seem unstable, most of all where that element is among its competing phases.", "r²SCAN can give a metal moments that are too large, or that the real one lacks, and can choose the wrong order."], "caution": "The crystal's structure or ground state is in some doubt; see the notes after the results.", "structure": {"cell": {"a": 9.285, "b": 3.414, "c": 9.372, "beta": 119.25}, "sites": [["Mg", "1a", 0, 0, 0], ["Mg", "1b", 0.3407, 0.5, 0.6671], ["Fe", "1a", 0.1012, 0, 0.7075], ["Fe", "1a", 0.2953, 0, 0.3821], ["Fe", "1a", 0.41, 0, 0.1731], ["Fe", "1a", 0.6114, 0, 0.8941], ["Fe", "1a", 0.7895, 0, 0.6041], ["Fe", "1a", 0.8314, 0, 0.2165], ["Fe", "1b", 0.0577, 0.5, 0.2787], ["Fe", "1b", 0.2296, 0.5, 0.942], ["Fe", "1b", 0.5322, 0.5, 0.4226], ["Fe", "1b", 0.5714, 0.5, 0.1126], ["Fe", "1b", 0.7155, 0.5, 0.7665], ["Fe", "1b", 0.9052, 0.5, 0.4771], ["P", "1a", 0.0917, 0, 0.4594], ["P", "1a", 0.3813, 0, 0.9181], ["P", "1a", 0.5416, 0, 0.6169], ["P", "1a", 0.6767, 0, 0.3355], ["P", "1b", 0.2551, 0.5, 0.1953], ["P", "1b", 0.7919, 0.5, 0.0411], ["P", "1b", 0.9581, 0.5, 0.7587]], "relaxed_in": "r²SCAN", "starting_structure": "a calculated one from the Alexandria database"}, "values": {"filled_shells": {"Fe 3d": {"electrons_per_atom": 6.8, "centre_eV": -2.88, "lower_mark_eV": -5.4, "upper_mark_eV": -0.8}, "P 3p": {"electrons_per_atom": 4.1, "centre_eV": -5.31, "lower_mark_eV": -7.4, "upper_mark_eV": -1.9}}, "states_at_the_fermi_level_per_eV_per_atom": 0.4, "mean_states_per_eV_per_atom_in_ranges_from_the_fermi_level": {"−1.5 to 0 eV": 0.65, "−0.3 to 0 eV": 0.47, "0 to 0.3 eV": 0.49, "0 to 1.5 eV": 0.77}, "shares_at_the_fermi_level_percent": {"Fe 3d": 82, "P 3p": 10, "the rest": 9}, "states_at_the_fermi_level_per_eV_per_atom_of_its_element": {"Fe 3d": 0.57, "P 3p": 0.12}}, "ground_state": {"method": "r²SCAN", "program": "our DFT code", "energy_above_hull_meV_per_atom": 34, "magnetic_order": "ferrimagnetic"}, "notes_on_the_results": {"notes": ["Within 1.5 eV of the Fermi level the density of states, per eV and atom and averaged over about 0.1 eV, is highest (1.05) at +0.90 eV. Within 1.5 eV of the Fermi level it is lowest (0.40) at +0.05 eV.", "The remaining notes are on the crystal's structure and ground state.", "The crystal's relaxation began in space group P-6 with 21 atoms in the primitive cell, and didn't keep that symmetry.", "A non-collinear magnetic order, of which none was calculated, is likely to be lower."]}, "run_times": {"this_property": ["Our DFT code, r²SCAN single point with density of states (21 atoms, 250 k-points, 1,216-point k-mesh for the density of states, spin-polarised): 9.1 min on 16 vCPUs (AMD EPYC)."]}}